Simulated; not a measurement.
{"formula": "Lu4Hf3O12", "space_group": "P-1", "property": "point defect", "of": {"defect": "Hf vacancy", "site": ["Hf", "2i", 0.1509, 0.6039, 0.3291]}, "method": {"name": "r²SCAN supercell at one k-point, searched from several starting structures in PBEsol, corrected for its size, and set against HSE06's band edges", "program": "VASP 6.6.1, with our DFT code for the band edges and the permittivity, and pydefect 0.10.1 for the correction"}, "notes": ["The band edges are HSE06's, by our DFT code, 6.2 eV apart. Aligned by the mean electrostatic potential, HSE06's valence-band top lies 0.82 eV below r²SCAN's, and its conduction-band bottom 0.32 eV above r²SCAN's, whose gap is 5.06 eV with the supercell's settings. These values leave out spin–orbit coupling, which narrows the ground state's gap by 0.15 eV. Unless it is said below, a deep level stays put while those edges move, so its depth changes by that edge's shift.", "At a charge of −2 or above, the vacancy's holes can bond the anions around it in many ways. So further starting structures brought those anions together, or moved one towards the empty site. The most promising new structures, if any, were also relaxed in r²SCAN, and count where it finds them clearly lower. A still lower one isn't ruled out.", "Only the nearest neighbours are listed, so longer bonds may be left out.", "The remaining notes are on the crystal's structure and ground state.", "The gap in r²SCAN is typically 20 to 30% too narrow, by our tests.", "With spin–orbit coupling a gap in r²SCAN is usually too narrow, so it needn't be nearer the real one than the gap without."], "caution": "Some of these results are doubtful; see the notes after them.", "values": {"stable_charges": null, "transition_levels": null, "formation_energy_with_fermi_level_at_valence_band_top_eV": null, "formation_energy_with_fermi_level_in_mid_gap_eV": null}, "structure": {"cell": {"a": 6.237, "b": 6.259, "c": 6.438, "alpha": 99.86, "beta": 98.75, "gamma": 99.48}, "sites": [["Lu", "2i", 0.3063, 0.1349, 0.6112], ["Lu", "2i", 0.3882, 0.6986, 0.8662], ["Hf", "1a", 0, 0, 0], ["Hf", "2i", 0.1509, 0.6039, 0.3291], ["O", "2i", 0.0284, 0.6771, 0.8864], ["O", "2i", 0.0822, 0.9185, 0.3075], ["O", "2i", 0.1721, 0.4267, 0.5736], ["O", "2i", 0.3157, 0.0699, 0.941], ["O", "2i", 0.4142, 0.5812, 0.1787], ["O", "2i", 0.4149, 0.8116, 0.5681]], "relaxed_in": "r²SCAN", "starting_structure": "a guess, made by putting other elements into another crystal's structure, and relaxing or resizing it with learned potentials"}, "ground_state": {"method": "r²SCAN", "program": "our DFT code", "energy_above_hull_meV_per_atom": 0, "magnetic_order": "none"}, "notes_on_the_results": {"notes": ["Charges from +4 to −4 were calculated, in a supercell of 76 atoms whose images lie 9.5 Å apart. There, at one mean-value k-point, away from Γ, VASP relaxed 90 defect structures with PBEsol, and then, with r²SCAN, the best at each charge that the defect held. A relaxation stops, often at its first step in the second functional, once it is predicted to gain under 4 meV more in the first or 8 meV in the second, and that gain is counted. One that runs out of steps may have up to 50 meV left. The size correction (after Kumagai and Oba) uses a static permittivity of 16.2 to 19.9 by axis. Of two sites it is on the one that is lowest at a charge of −4, by 1.13 eV in PBEsol. Its other charges were started only there, and on another site its levels may differ.", "The defect's levels aren't settled, since r²SCAN puts Lu's 4f levels so high that they make much of the valence-band top, and would take a hole that belongs elsewhere.", "What follows is what came out all the same, and none of it is settled. As the Fermi level rises through the gap, the defect's charge goes from +1 to 0, then −3, then −4. (+1/0) lies 1.43 eV above the valence-band top and 4.77 eV below the conduction-band bottom. (0/−3) isn't settled: at a charge of −2, a further hole may well be held like the one before it, but this method can't show by how much. The charge of 0 may not be stable at all, since the state at a charge of −2 may lie lower. (−3/−4) lies 2.28 eV above the valence-band top and 3.92 eV below the conduction-band bottom: its hole traps itself on a single O (one with 3 Lu neighbours). That comes from the closed shell's own orbital, counted from the band edge, which avoids the self-interaction that spreads such a carrier. This level moves with that edge, so HSE06's shift is no part of its depth.", "At a charge of −4, its 6 nearest O (at first 2.04 to 2.19 Å away) move by 0.1 to 0.5 Å outwards. At a charge of 0, one O atom nearby moves 2.0 Å, into the empty site, and then has 2 O at 1.48 Å. At a charge of +1, with one unpaired electron and 82% of the atoms' spin on three O, one O atom nearby moves 2.2 Å, into the empty site, and then has 2 O at 1.38 Å. At a charge of −3 the defect has the trapped hole. 68% of its orbital is on one O, with 8% on another O nearby. The first O's 3 bonds to Lu, of 2.13 Å, lengthen by between 0.11 and 0.15 Å.", "Formation energy, not settled: 1.93 eV with the Fermi level in mid-gap (5.07 eV at the valence-band top and −10.47 eV at the conduction-band bottom), under the conditions of growth that favour the defect most, with a chemical potential, counted from the element at 0 K, of −9.34 eV for Hf, in equilibrium with O₂ gas at 1000 K and 1 bar and solid Lu₂O₃ from the Materials Project. Under the conditions that favour it least, it costs 9.29 eV more. Where the energy is below zero, the defect would form until it had moved the Fermi level.", "At a charge of −3 the defect can capture an electron from the conduction-band bottom, which frees 3.92 eV. Its luminescence isn't settled, since its levels aren't, so these numbers are only for information. The atoms then move, by 3.4 amu^½ Å in mass-weighted distance, and give 1.22 eV to phonons, so the emission peaks at 2.70 eV. Of that relaxation, 0.39 eV is the correction for the cell's size, mostly for the ions' polarisation beyond it. The motion and its forces are only those within the cell. By the forces that set off that motion, the phonons' mean energy is 47 meV, and so the Huang–Rhys factor is 26. That makes the band 0.57 eV wide at half its height in the cold, and 0.66 eV at 300 K. The two states' parabolas cross 1.5 eV up, which is the classical barrier to capture without light. Any error in HSE06's gap passes into these energies.", "These further numbers aren't settled. States at a charge of +2 and −2 aren't counted, since this method can't put a further, loosely held hole on the same footing as the trapped first one. If they are counted, then by r²SCAN's own states, at +4, +3, +2, +1, 0, −1, −2, −3 and −4, without the trapped one, (+2/+1) lies 0.56 eV above the valence-band top, the metastable (−2/−3) lies 1.76 eV above the valence-band top and (−1/−3) lies 1.92 eV above the valence-band top."], "on_the_method": {"known_error": "This sort of defect wasn't checked systematically, but donors' levels deeper than 0.1 eV were 0.4 eV from measured ones on average, and anion vacancies' 0.6 eV; formation energies were 0.5 eV off for Schottky and Frenkel pairs, nearly all in halides, and a like calculation of neutral oxygen vacancies was 0.8 eV off."}}, "run_times": {"this_property": ["Our DFT code, r²SCAN single point (19 atoms, 48 k-points): 23 s on 4 vCPUs (AMD EPYC).", "Our DFT code, HSE06 single point with band energies (19 atoms, 3×3×3 k-mesh, bands at 6 k-points): 2.7 min on 16 vCPUs (AMD EPYC).", "Our DFT code, r²SCAN single point with band energies (19 atoms, 100 k-points, bands at 4 k-points): 15 s on 16 vCPUs (AMD EPYC).", "Our DFT code, r²SCAN DFPT Γ-point phonons, permittivity and Born charges with their ground state (19 atoms, 48 k-points, further k-points of its own for the field's response): 81 s on 16 vCPUs (AMD EPYC).", "pydefect, finite-size charge corrections, 92 runs: 2 to 4 s each on 4 vCPUs, summing to 4.3 min.", "Its runs, timed or not, include those on the perfect crystal, and any on an element, but not those behind its hull of competing phases."]}}